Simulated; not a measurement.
{"formula": "BeGeP2", "space_group": "I-42d", "property": "point defect", "of": {"defect": "interstitial Ge"}, "method": {"name": "HSE06 supercell at one k-point, with the atoms held where r²SCAN left them after a search in PBEsol, and corrected for its size", "program": "VASP 6.6.1, with our DFT code for the band gap and the permittivities, our DFT code for the step to the valence-band top, and pydefect 0.10.1 for the correction", "known_error": "This sort of defect wasn't checked systematically, but donors' levels deeper than 0.1 eV were 0.3 eV from measured ones on average, and anion vacancies' 0.5 eV. Any check of this hybrid's levels against measurement, here or in the notes, used r²SCAN's step from the supercell's highest filled level to the valence-band top. None was repeated with the hybrid's own step, which is used here. That step is calculated in our DFT code, and is taken to be the same in VASP."}, "notes": ["Charges from +4 to 0 were calculated, in a supercell of 48 atoms whose images lie 9.7 Å apart. There, at one mean-value k-point, away from Γ, VASP relaxed 38 defect structures with PBEsol, and then, with r²SCAN, the best at each charge that the defect held. A relaxation stops, often at its first step in the second functional, once it is predicted to gain under 4 meV more in the first or 8 meV in the second, and that gain is counted. One that runs out of steps may have up to 50 meV left. The size correction (after Kumagai and Oba) uses a static permittivity of 10.6 to 10.9 by axis.", "Each charge's spin was chosen in PBEsol, at a k-point that splits degenerate levels, so a higher one may be the true one. Only its likeliest places were calculated, so a lower one may have been missed. Only the nearest neighbours are listed, so longer bonds may be left out.", "The remaining notes are on the crystal's structure and ground state.", "The gap in r²SCAN is typically 20 to 30% too narrow, by our tests."], "structure": {"cell": {"a": 5.185, "c": 10.399}, "sites": [["Be", "4a", 0, 0, 0], ["Ge", "4b", 0, 0, 0.5], ["P", "8d", 0.2245, 0.25, 0.125]], "relaxed_in": "r²SCAN", "starting_structure": "a calculated one from the Materials Project"}, "values": {"host_band_gap_eV": 1.62, "stable_charges": [3, 2, 0], "further_charges_may_be_stable": true, "transition_levels": [{"charges": "+3/+2", "above_valence_band_eV": 0.33, "below_conduction_band_eV": 1.29}, {"charges": "+2/0", "above_valence_band_eV": 0.82, "below_conduction_band_eV": 0.79}]}, "ground_state": {"method": "r²SCAN", "program": "our DFT code", "energy_above_hull_meV_per_atom": 0, "magnetic_order": "none"}, "notes_on_the_results": {"notes": ["VASP then ran HSE06 on seven of the defect's structures and on the perfect cell, with the atoms held. Those are the states that were stable in r²SCAN or might become so, and the hybrid hasn't tested any other charge. The valence-band top is the perfect cell's highest level, moved by HSE06's own step from its k-point to the true top, and the gap of 1.6 eV is HSE06's by our DFT code. The step from the perfect cell's highest filled level to the valence-band top is 0.63 eV, by two HSE06 runs in our DFT code on r²SCAN's structures: the perfect supercell at its one k-point, and the crystal's own cell on a k-mesh. Having only one k-point shifts that level, usually downwards through the exact exchange, and counting the step from it cancels that error.", "As the Fermi level rises through the gap, the defect's charge goes from +3 to +2, then 0. (+3/+2) lies 0.33 eV above the valence-band top and 1.29 eV below the conduction-band bottom. (+2/0) lies 0.82 eV above the valence-band top and 0.79 eV below the conduction-band bottom. It takes more than one electron at once, but there the charge +1 lies 0.08 eV higher, so near that a negative U isn't shown. No negative state was found to be stable in the gap.", "At a charge of +2, it has 2 Be at 2.31 Å, 5 P at 2.42 to 2.69 Å and 2 Ge at 2.59 Å. At a charge of +3, with one unpaired electron and 57% of the atoms' spin on one Be and two Ge, it has 4 P at 2.30 Å, and one Be atom has moved 2.8 Å away from it. At a charge of 0, it has 2 Be at 2.18 to 2.66 Å, 1 P at 2.21 Å and 2 Ge at 2.38 to 2.72 Å, and one P atom has moved 1.8 Å away from it.", "Where this defect's charge is +4 or +3, an atom has left its site, or a carrier lies some way off, so the defect has no clear centre. The size correction's point charge is then put at whichever of several places, among the defect's parts, makes the correction largest. One point charge describes so extended a defect only roughly, so those energies and their levels are less sure.", "No run was made at a negative charge, since the search stops where PBEsol shows no level of the defect's own for more electrons, so such a state isn't ruled out. At charges of +4, +2 and 0, eleven of the structures began with this Ge exchanged with a nearby Be, or in a further void, between cations. Low-lying results were relaxed at neighbouring charges too. The promising ones were relaxed with r²SCAN too, and were to count only where they lay over 0.05 eV below the best other structure. In VASP's runs with r²SCAN, those led to a lower structure than the rest of the search did, by 0.62 eV at +4 and 0.38 eV at +3. At +3 and +1 the hybrid was run both on the best of those structures and on the best other one, and took the lower by its own energies. At +4 and +3 this Ge has taken the place of one Be, and lies 0.10 Å from that site. So the defect is there really Ge on Be's site, with an interstitial Be 2.89 Å away. At +3 that Be has 4 P at 2.20 to 2.31 Å, 1 Ge at 2.56 Å and 2 Be at 2.58 to 2.64 Å. No barrier between the forms was calculated, so a higher one may persist, with other levels. Not every stable charge has that form, and a level between two forms holds only in equilibrium, since the atoms have to change places. At +1 two structures with this Ge as an ordinary interstitial are about equally low, so which of them the defect takes is uncertain. Once this Ge has the site of one Be, and that atom lies about 4.0 Å away or more, the two are taken as separate defects, and aren't counted here. Those may together cost less."]}, "run_times": {"this_property": ["Our DFT code, r²SCAN single point (8 atoms, 75 k-points): 6 s on 4 vCPUs (AMD EPYC).", "Our DFT code, HSE06 single point with band energies (8 atoms, 147 k-points, bands at 1 k-point): 7.2 min on 16 vCPUs (AMD EPYC).", "Our DFT code, r²SCAN single point with band energies (8 atoms, 147 k-points, bands at 4 k-points): 7 s on 4 vCPUs (AMD EPYC).", "Our DFT code, r²SCAN DFPT Γ-point phonons, permittivity and Born charges with their ground state (8 atoms, 147 k-points, further k-points of its own for the field's response): 70 s on 4 vCPUs (Intel Xeon Platinum 8488C).", "pydefect, finite-size charge corrections, 40 runs: 2 to 4 s each on 4 vCPUs, summing to 1.7 min.", "Our DFT code, HSE06 single point of the perfect supercell for the step to the valence-band top (48 atoms, 1 k-point): 12 s on 16 vCPUs (Intel Xeon).", "Our DFT code, HSE06 single point with band edges for the step to the valence-band top (8 atoms, 180 k-points): 16 s on 16 vCPUs (Intel Xeon).", "Its runs, timed or not, include those on the perfect crystal, and the semilocal search for the defect's structures."]}}